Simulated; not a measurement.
{"material": "amorphous SiO₂/largely crystalline HfO₂ with an oxide layer of Li, at 3.6×10¹⁴ cations/cm²", "family": "thinner and thicker dipole layers between amorphous silica and largely crystalline hafnia", "design": {"dopant": "Li", "codopant": null, "share": 50, "cations": 4}, "added_cations_1e14_per_cm2": {"Li": 3.63}, "method": "Learned potentials made this structure. NEP89 quenched the two films, and PET-MAD relaxed them, and then, with every mass set to 25 u, melted the middle of the stack at 5000 K, held it at 3200 K for 4.5 ps, cooled it to 1400 K in 9 ps and then to 100 K, and relaxed it. r²SCAN at 500 eV (PAW, Γ point, dipole correction) then relaxed it for up to 12 steps, towards 0.12 eV/Å. Atoms tagged 0 stayed where the potentials put them, and those tagged 2 moved as one body. The undoped stacks' and crystalline oxides' values were calculated beforehand in the DFT code, with the same PAW files. A threshold shift is the vacuum step of a blank, which is the same stack with a layer of HfO₂, less this stack's. The blank's layer has as many cations as this one. What HSE06 adds to the blank is taken from a blank with eight. No cell was tested for whether bonds still join the silica to the hafnia.", "check_against_measurements": "At this dose the method failed its check. With La, Al and Y, mean shifts from the blank were 0.165 V off, where predicting no shift gives 0.166, though the three came out in the measured order. From the stack with no layer, which wasn't the check's zero, they were 0.05 V off. The measured values were interpolated or scaled from other doses, and the other elements and quantities are unchecked at this one. No measured shift was compared for Li.", "limits": "There is no silicon channel, gate metal or fixed charge, and the layer was put at the interface by hand. The potentials have no explicit long-range electrostatics. PET-MAD's energies favour large dipoles more than r²SCAN's do, so it probably exaggerates differences between layers. The slab's free faces can set its gap. The melt's height is fixed by an assumed volume for each oxide, which the added thickness mostly repeats.", "note": "This is one small glass. Its step scatters from glass to glass by 0.6 to 1.2 V, depending on the layer, so only the mean of many is a prediction. A state's shares are as the DFT code divides it among the atoms, and another division would give other shares.", "zero_of_the_shifts": "The blank only adds HfO₂ to HfO₂, which should shift nothing, yet its vacuum step lies 0.21 ± 0.05 V from that of the stack with no layer, for an unknown cause. So the zero of these shifts is unsure by about that much, and those from the blank were mostly more negative than the measured ones.", "threshold_shift_of_all_cells_V": {"mean": -0.721, "standard_error": 0.085, "cells": 127, "mean_from_the_stack_with_no_layer": -0.509}, "r2SCAN": {"vacuum_step_hafnia_less_silica_eV": 0.249, "slab_gap_eV": 4.029, "highest_filled_state_shares": {"O": 0.96, "Si": 0.0, "Hf": 0.04, "Li": 0.0}, "lowest_empty_state_shares": {"O": 0.66, "Si": 0.33, "Hf": 0.01, "Li": 0.01}, "threshold_shift_V": -1.499, "largest_force_left_eV_per_angstrom": 0.104, "dopants": {"Li": {"effective_coordination_number": 3.23, "oxygen_bond_angstrom": 1.962, "share_of_its_oxygens_on_Si": 0.57, "share_of_its_oxygens_on_Hf": 0.64}}, "Si_O_Si_bridges": 44, "oxygens_on_one_Si": 8, "O_O_bonds": 0}, "structure_from_the_learned_potentials": {"cell_angstrom": [10.5, 10.5, 27.0], "elements": "O O Si O O O O O O Si Si Si Si O O Si O Si O O O Si Si O O Si O O Si O O O O Si O Si Si O O Si O O O O O O O O Si O O O Si O O O O Si Si Si Si O Si Si O O O O O Si O O Hf O O Hf O Hf Hf O O O Hf Hf O O Hf O Hf O Hf O O O Hf O Hf O O O O O Hf O O O O O O O O O O O O O O O O Hf O O Hf Hf O O O Hf O O Hf Hf O O O Hf O O Hf Hf O Hf Hf Hf Li Li Li O O Li", "tags": "110010010100100011101110111010101001111001101001011001010110000100111010212121212121211122222212111112212222111211112111111211222211222212212122111111", "positions_angstrom": [[0.626, 4.505, 10.448], [4.433, 8.286, 9.822], [0.344, 5.976, 6.093], [9.718, 9.804, 5.282], [2.983, 4.39, 9.222], [4.152, 6.838, 7.78], [7.251, 0.693, 5.166], [8.703, 4.556, 11.281], [0.529, 8.757, 7.4], [6.901, 10.413, 11.264], [0.458, 9.596, 8.772], [3.5, 6.407, 6.353], [8.758, 2.358, 16.194], [6.832, 5.11, 6.643], [0.654, 3.058, 7.825], [5.507, 4.121, 6.512], [6.866, 10.37, 9.647], [9.469, 8.811, 11.128], [7.98, 5.696, 9.032], [6.113, 8.684, 7.786], [1.846, 2.268, 10.107], [4.552, 3.966, 9.405], [8.338, 5.978, 10.592], [4.323, 5.068, 5.896], [9.325, 7.206, 10.909], [1.782, 8.536, 11.213], [5.825, 3.716, 14.729], [5.189, 3.599, 8.02], [0.561, 2.076, 9.111], [5.562, 2.706, 5.64], [7.027, 6.471, 11.409], [8.28, 10.356, 7.369], [6.661, 1.455, 11.763], [6.818, 10.139, 8.052], [4.544, 0.043, 5.25], [2.1, 3.838, 10.509], [5.662, 5.648, 11.501], [5.729, 9.422, 11.845], [9.614, 9.37, 9.616], [5.759, 1.071, 5.803], [3.595, 9.379, 7.4], [8.276, 9.69, 11.787], [4.815, 2.71, 10.374], [9.48, 6.137, 7.023], [2.937, 4.298, 11.788], [8.721, 3.647, 7.373], [3.735, 7.748, 5.391], [1.707, 9.101, 9.687], [0.486, 8.895, 5.766], [9.73, 2.369, 10.012], [0.69, 5.412, 13.337], [1.92, 6.02, 6.571], [4.563, 8.34, 8.204], [4.422, 2.124, 12.981], [1.916, 9.595, 5.322], [5.142, 5.359, 9.998], [0.292, 7.362, 5.197], [4.535, 8.437, 11.452], [5.448, 2.589, 11.875], [8.717, 0.44, 5.898], [3.476, 9.358, 5.772], [0.119, 4.393, 5.614], [10.071, 3.192, 6.609], [9.968, 3.549, 11.143], [9.642, 1.796, 5.896], [0.574, 0.648, 8.396], [3.14, 9.119, 11.954], [0.386, 8.99, 11.932], [5.964, 4.18, 12.162], [8.234, 5.179, 7.51], [10.45, 2.932, 12.512], [5.866, 0.78, 7.399], [6.51, 5.854, 20.307], [6.466, 0.47, 18.165], [4.762, 6.967, 20.016], [0.625, 4.144, 17.721], [6.509, 4.48, 21.779], [4.638, 0.663, 17.267], [1.263, 3.19, 21.407], [8.394, 0.783, 16.107], [3.012, 4.481, 21.778], [9.948, 5.726, 18.218], [8.262, 8.44, 21.403], [5.02, 7.36, 17.798], [1.264, 9.695, 19.821], [7.675, 3.161, 17.07], [8.184, 10.008, 17.631], [3.204, 4.751, 14.552], [3.01, 5.854, 20.305], [3.011, 9.73, 21.779], [10.011, 0.607, 20.303], [10.011, 4.483, 21.78], [3.012, 2.04, 21.834], [6.512, 7.29, 21.832], [6.266, 4.426, 16.454], [1.263, 4.444, 19.824], [2.696, 5.903, 16.26], [2.82, 7.441, 14.359], [4.762, 2.677, 16.828], [10.294, 2.571, 16.84], [4.808, 6.1, 16.275], [8.26, 4.445, 19.824], [8.262, 3.19, 21.407], [10.015, 0.239, 18.238], [10.012, 2.042, 21.831], [3.01, 7.289, 21.83], [4.762, 1.718, 20.017], [10.012, 7.293, 21.831], [1.97, 7.848, 16.731], [7.752, 5.706, 15.872], [4.392, 9.038, 16.789], [8.26, 9.694, 19.819], [2.542, 4.13, 17.38], [9.572, 8.374, 17.277], [0.73, 5.113, 15.966], [2.064, 6.956, 11.179], [8.261, 6.969, 20.016], [1.876, 2.499, 14.825], [6.516, 5.884, 18.21], [2.911, 9.158, 15.409], [3.27, 6.403, 18.25], [1.31, 10.151, 16.031], [0.39, 3.711, 14.344], [6.511, 0.604, 20.307], [2.938, 0.648, 18.195], [6.992, 8.296, 17.476], [10.011, 9.733, 21.773], [1.262, 8.44, 21.403], [4.761, 9.692, 19.822], [1.263, 1.721, 20.016], [0.829, 9.242, 17.72], [2.486, 5.915, 13.002], [4.762, 4.442, 19.822], [6.512, 2.04, 21.833], [6.512, 9.731, 21.778], [4.762, 8.438, 21.406], [4.66, 6.859, 12.084], [8.261, 1.721, 20.016], [3.011, 0.604, 20.308], [3.92, 2.738, 14.805], [1.261, 6.97, 20.015], [8.314, 6.697, 17.426], [10.01, 5.855, 20.308], [4.762, 3.189, 21.405], [3.057, 6.348, 9.583], [1.385, 1.454, 16.31], [3.945, 3.431, 18.362], [8.964, 3.116, 14.755], [3.906, 0.604, 15.353], [7.492, 4.003, 13.837]]}, "structure_after_r2SCAN": {"cell_angstrom": [10.5, 10.5, 27.0], "elements": "O O Si O O O O O O Si Si Si Si O O Si O Si O O O Si Si O O Si O O Si O O O O Si O Si Si O O Si O O O O O O O O Si O O O Si O O O O Si Si Si Si O Si Si O O O O O Si O O Hf O O Hf O Hf Hf O O O Hf Hf O O Hf O Hf O Hf O O O Hf O Hf O O O O O Hf O O O O O O O O O O O O O O O O Hf O O Hf Hf O O O Hf O O Hf Hf O O O Hf O O Hf Hf O Hf Hf Hf Li Li Li O O Li", "tags": "110010010100100011101110111010101001111001101001011001010110000100111010212121212121211122222212111112212222111211112111111211222211222212212122111111", "positions_angstrom": [[0.553, 4.457, 10.486], [4.404, 8.244, 9.818], [0.344, 5.976, 6.093], [9.718, 9.804, 5.282], [2.927, 4.363, 9.232], [4.152, 6.838, 7.78], [7.251, 0.693, 5.166], [8.606, 4.527, 11.191], [0.529, 8.757, 7.4], [6.827, 10.4, 11.272], [0.458, 9.596, 8.772], [3.5, 6.407, 6.353], [8.364, 2.22, 16.252], [6.832, 5.11, 6.643], [0.654, 3.058, 7.825], [5.507, 4.121, 6.512], [6.825, 10.38, 9.647], [9.413, 8.821, 11.114], [7.932, 5.736, 9.002], [6.113, 8.684, 7.786], [1.797, 2.255, 10.132], [4.494, 3.922, 9.402], [8.247, 5.974, 10.583], [4.323, 5.068, 5.896], [9.205, 7.222, 10.909], [1.728, 8.497, 11.225], [5.434, 3.642, 14.817], [5.189, 3.599, 8.02], [0.534, 2.072, 9.114], [5.562, 2.706, 5.64], [6.93, 6.406, 11.414], [8.28, 10.356, 7.369], [6.501, 1.412, 11.805], [6.818, 10.139, 8.052], [4.544, 0.043, 5.25], [2.043, 3.827, 10.533], [5.564, 5.592, 11.546], [5.697, 9.358, 11.83], [9.6, 9.363, 9.597], [5.759, 1.071, 5.803], [3.595, 9.379, 7.4], [8.234, 9.726, 11.763], [4.712, 2.666, 10.38], [9.48, 6.137, 7.023], [2.848, 4.296, 11.822], [8.721, 3.647, 7.373], [3.735, 7.748, 5.391], [1.683, 9.076, 9.697], [0.486, 8.895, 5.766], [9.677, 2.342, 9.971], [0.441, 5.326, 13.366], [1.92, 6.02, 6.571], [4.563, 8.34, 8.204], [4.21, 2.061, 12.995], [1.916, 9.595, 5.322], [5.072, 5.302, 10.032], [0.292, 7.362, 5.197], [4.482, 8.39, 11.46], [5.267, 2.528, 11.915], [8.717, 0.44, 5.898], [3.476, 9.358, 5.772], [0.119, 4.393, 5.614], [10.071, 3.192, 6.609], [9.859, 3.508, 11.13], [9.642, 1.796, 5.896], [0.574, 0.648, 8.396], [3.093, 9.094, 11.928], [0.327, 8.974, 11.923], [5.821, 4.116, 12.225], [8.234, 5.179, 7.51], [10.202, 2.867, 12.526], [5.866, 0.78, 7.399], [6.028, 5.687, 20.432], [5.992, 0.343, 18.276], [4.279, 6.801, 20.141], [0.149, 4.007, 17.832], [6.027, 4.314, 21.904], [4.175, 0.548, 17.374], [0.781, 3.024, 21.532], [7.95, 0.652, 16.202], [2.53, 4.315, 21.903], [9.482, 5.576, 18.333], [7.779, 8.274, 21.528], [4.562, 7.255, 17.945], [0.782, 9.529, 19.945], [7.27, 3.055, 17.089], [7.716, 9.888, 17.748], [2.834, 4.664, 14.662], [2.528, 5.687, 20.429], [2.528, 9.564, 21.904], [9.529, 0.441, 20.428], [9.529, 4.317, 21.905], [2.529, 1.874, 21.959], [6.029, 7.124, 21.957], [5.839, 4.338, 16.563], [0.78, 4.278, 19.948], [2.257, 5.753, 16.421], [2.482, 7.457, 14.308], [4.313, 2.576, 16.896], [9.879, 2.414, 16.942], [4.354, 6.001, 16.411], [7.777, 4.279, 19.949], [7.779, 3.023, 21.532], [9.547, 0.099, 18.355], [9.529, 1.876, 21.956], [2.528, 7.123, 21.954], [4.279, 1.552, 20.141], [9.529, 7.127, 21.956], [1.518, 7.722, 16.763], [7.322, 5.625, 16.025], [3.944, 8.933, 16.905], [7.777, 9.528, 19.944], [2.077, 4.022, 17.54], [9.12, 8.255, 17.396], [0.299, 4.958, 16.057], [1.971, 6.914, 11.211], [7.778, 6.803, 20.14], [1.522, 2.413, 14.853], [6.044, 5.749, 18.335], [2.482, 9.05, 15.503], [2.788, 6.316, 18.365], [0.871, 10.047, 16.126], [0.052, 3.632, 14.387], [6.029, 0.438, 20.431], [2.473, 0.48, 18.299], [6.52, 8.177, 17.625], [9.528, 9.567, 21.898], [0.78, 8.274, 21.528], [4.279, 9.525, 19.947], [0.78, 1.555, 20.141], [0.381, 9.142, 17.811], [2.241, 5.841, 13.09], [4.28, 4.276, 19.946], [6.03, 1.874, 21.957], [6.03, 9.565, 21.903], [4.28, 8.271, 21.53], [4.581, 6.827, 12.097], [7.779, 1.555, 20.14], [2.529, 0.438, 20.432], [3.582, 2.608, 14.844], [0.779, 6.804, 20.139], [7.859, 6.598, 17.592], [9.528, 5.689, 20.432], [4.28, 3.023, 21.53], [3.12, 6.336, 9.695], [0.954, 1.356, 16.32], [3.504, 3.3, 18.468], [8.628, 2.961, 14.804], [3.5, 0.504, 15.429], [7.103, 3.812, 13.956]]}, "run_times": ["melt and quench of 2 cells with the learned potential PET-MAD, 64 runs (150 atoms): 2,123 to 4,184 s each on 4 vCPUs (AMD EPYC, Intel Xeon).", "r²SCAN relaxation, 127 runs (150 atoms): 63 to 584 s each on 16 vCPUs (AMD EPYC, Intel Xeon).", "HSE06 single point, 4 runs (150 atoms): 293 to 664 s each on 16 vCPUs (AMD EPYC)."]}